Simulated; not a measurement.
{"material": "amorphous La₂Hf₂O₇", "defect": "F in place of O", "method": "These results are calculated by density functional theory, in the hybrid HSE06 unless a key names another functional. The film is modelled by 6 periodic cells, with no surface, which were chosen from 8 for a low energy and a wide gap. First the learned potential PET-MAD-S 1.6 quenched them from the melt at about 80 K/ps, with springs to keep hot anions from pairing. r²SCAN then aged each by keeping whichever of over 100 local disturbances lowered it, and r²SCAN+rVV10 relaxed it to zero stress. Plain r²SCAN then relaxed its atoms once more. Each site is a random O atom of a cell. The film only relaxes about the defect, and isn't melted or annealed with it, so an impurity that was there during growth may be bonded otherwise. Our plane-wave PAW DFT code relaxed each charge at fixed volume and spin, first in r²SCAN (500 eV) from distorted starts and from the neighbouring charges' structures, and then in HSE06 (450 eV) from the best of those, at Γ. Spin–orbit coupling and zero-point motion are left out. Charged cells have Kumagai and Oba's correction, and vertical levels that of Gake et al., both in our own code, with the film's dielectric constants from perturbation theory in r²SCAN, at Γ in one to three of its cells.", "known_error": "In our tests, mostly on vacancies, H and main-group guests in oxides and nitrides, a site's thermodynamic level in HSE06 moved by 0.05 eV in VASP at the same structures (root mean square), by 0.2 in a cell four times as large, and by 0.2 with 60% more starts, which moved a mean of six sites by 0.1. Most hardly moved, and a few by 1 eV or more. Those starts moved HSE06's vertical levels by 0.4 eV, and formation energies in both HSE06 and r²SCAN by 0.2, apart from two sites in Si₃N₄. Where we compared them, HSE06's gaps of such cells lay from about 1.5 eV under measured ones (SiO₂ and AlN) to about 1 over (Nb₂O₅), so whether a level near an edge is in a real film's gap isn't settled.", "check_against_measurements": "In HSE06, eleven vertical levels in amorphous oxides were 0.9 eV from measured absorption, photoemission and detrapping energies (root mean square), which misses our bar of 0.6, though an absorption also has the attraction that these leave out. The error in a change was 1.2 eV, against 2.1 for predicting none. HSE06's thermodynamic levels in two silicate glasses failed against redox potentials in melts: under 80% of pairs were in order, and changes were worse than predicting none. A melt compensates each charge and these cells don't, and the errors follow the defect's charge, by about 1 eV for each unit.", "definitions": "A level is the Fermi level at which two relaxed charges are equal in energy, whatever barrier lies between them. A vertical level keeps the atoms of its first charge, and has no attraction between electron and hole. Each method's edges are its own highest filled and lowest empty levels of the same cell with nothing added. They can be tail states, and they and the film's own traps can lie on the miscoordinated atoms that a fast quench leaves. U is the level at which a charge gains an electron less that at which it loses one. It is given only at sites where every carrier is on or beside the defect, so its mean needn't be the difference of the mean levels. A carrier counts as spread if under about half of it lies in a sphere of 15 atoms' volume. So small a cell can't hold a shallow, hydrogen-like state. A state with no unpaired electron is spin-restricted. Each method has its own state of each charge, which is the lowest that it found, except that one with a spread carrier has to be 0.7 eV lower to count, and one with a carrier trapped elsewhere 0.5 eV. Charges that weren't tried can be lower, as the film itself can trap further carriers. A bond is any contact within 0.45 Å of the covalent radii's sum that no third atom bridges at over 80°. Formation energies have the Fermi level at the method's own valence edge, and exchange atoms with F₂ molecules and O₂ molecules. They leave out what the glass itself gained, where undoing the defect shows a gain. An atom's spin or share is that in its Voronoi cell.", "charges_tried": ["+1", "0", "−1"], "site": "3 of 6", "place_angstrom": [7.32, 10.61, 6.35], "bonds_of_the_O_that_was_there_in_r2scan": "Hf at 2.03, La at 2.48, La at 2.52, La at 2.95 Å", "the_host_cells_atoms_by_number_of_bonds_in_r2scan": {"Hf": {"5": 3, "6": 16, "7": 1}, "La": {"5": 1, "6": 3, "7": 7, "8": 8, "9": 1}, "O": {"3": 20, "4": 47, "5": 3}}, "structure_before_relaxing_made_from_the_r2scan_host": {"lattice_angstrom": [[11.878, 0.213, 0.035], [0.215, 11.761, 0.107], [0.031, 0.102, 11.601]], "positions_angstrom": {"Hf1": [8.32, 0.22, 1.72], "Hf2": [8.9, 5.42, 9.93], "Hf3": [9.6, 3.2, 1.26], "Hf4": [8.86, 8.99, 3.37], "Hf5": [3.09, 10.81, 6.84], "Hf6": [11.25, 7.83, 5.2], "Hf7": [8.63, 0.11, 5.78], "Hf8": [8.34, 3.37, 7.38], "Hf9": [8.2, 1.29, 10.08], "Hf10": [3.01, 11.13, 1.53], "Hf11": [10.87, 5.51, 7.36], "Hf12": [6.69, 7.65, 9.82], "Hf13": [4.72, 1.98, 1.8], "Hf14": [6.96, 2.97, 3.93], "Hf15": [0.87, 2.73, 1.65], "Hf16": [2.46, 3.64, 7.59], "Hf17": [12.36, 8.85, 8.2], "Hf18": [5.81, 8.55, 2.03], "Hf19": [3.46, 4.99, 1.31], "Hf20": [4.3, 4.86, 4.51], "La21": [11.92, 11.23, 11.11], "La22": [5.7, 1.19, 7.35], "La23": [5.98, 11.13, 4.28], "La24": [7.05, 5.65, 1.49], "La25": [11.6, 6.52, 1.8], "La26": [3.09, 8.28, 11.35], "La27": [5.18, 4.05, 9.68], "La28": [0.02, 12.08, 7.2], "La29": [9.1, 9.24, 11.42], "La30": [11.3, 2.83, 9.51], "La31": [7.27, 6.34, 5.54], "La32": [2.79, 1.07, 9.82], "La33": [2.66, 8.25, 4.17], "La34": [1.42, 5.57, 10.1], "La35": [-1.32, 3.19, 4.52], "La36": [8.71, 8.99, 7.62], "La37": [4.11, 7.35, 7.68], "La38": [5.72, 10.82, 10.55], "La39": [2.62, 1.7, 4.64], "La40": [11.44, -0.19, 3.33], "O41": [7.03, 1.4, 5.2], "O42": [1.76, 3.27, 9.64], "O43": [10.84, 7.6, 7.4], "O44": [2.39, 10.52, -0.37], "O45": [8.33, 1.93, 0.34], "O46": [7.36, 10.03, 2.22], "O47": [9.73, 1.57, 2.54], "O48": [10.02, 0.65, 9.77], "O49": [0.94, 5.0, 7.61], "O50": [10.21, 10.87, 1.39], "O51": [0.65, 0.71, 9.46], "O52": [1.02, 7.27, 0.22], "O53": [3.57, 5.73, 11.05], "O54": [6.6, 7.38, 7.77], "O55": [8.24, 3.83, 5.38], "O56": [6.61, 1.35, 2.47], "O57": [8.28, 1.33, 7.6], "O58": [9.63, 7.95, 1.83], "O59": [4.84, 8.41, 9.79], "O60": [9.13, 5.0, 0.32], "O61": [3.68, 9.11, 6.22], "O62": [1.93, 9.9, 2.62], "O63": [4.82, 9.22, 3.61], "O64": [3.64, 5.18, 8.39], "O65": [3.09, 3.83, 5.69], "O66": [1.45, 10.37, 8.0], "O67": [6.83, 5.65, 10.36], "O68": [10.8, 9.4, 4.0], "O69": [7.43, 9.58, 9.54], "O70": [8.7, 3.3, 9.53], "O71": [5.19, 3.88, 1.0], "O72": [4.59, 9.8, 0.91], "O73": [10.36, 1.11, 5.24], "O74": [10.9, 5.29, 9.55], "O75": [10.77, 5.75, 5.37], "O76": [11.31, 2.68, 0.22], "O77": [8.23, 3.85, 2.61], "O78": [10.13, 10.65, 6.89], "O79": [1.21, 0.68, 1.27], "O80": [3.87, 0.41, 2.86], "O81": [4.89, 2.86, 3.86], "O82": [4.78, 6.4, 5.62], "O83": [0.61, 7.05, 3.71], "O84": [8.97, 8.03, 5.23], "O85": [11.13, 9.45, 9.7], "O86": [3.12, 5.68, 3.22], "O87": [3.99, 2.48, 8.36], "O88": [1.44, 4.62, 0.89], "O89": [6.41, 3.6, 7.66], "O90": [7.94, 11.42, 11.49], "O91": [1.64, 11.42, 5.45], "O92": [8.78, 5.41, 7.77], "O93": [8.81, 7.41, 9.81], "O94": [6.26, 4.95, 3.9], "O95": [1.96, 7.69, 9.03], "O96": [2.93, 2.95, 2.04], "O97": [4.73, 6.87, 1.54], "O98": [4.23, 11.32, 8.5], "O99": [11.12, 4.16, 2.37], "O100": [0.59, 2.06, 3.55], "O101": [10.52, 3.43, 7.15], "O102": [0.98, 8.34, 6.09], "O103": [6.22, 1.19, 9.64], "O104": [4.39, 12.73, 11.95], "O105": [6.98, 8.09, 11.87], "O106": [1.58, 1.91, 6.97], "O107": [7.24, 7.52, 3.21], "O108": [8.74, 11.14, 3.92], "O109": [4.19, 0.26, 5.72], "F110": [7.32, 10.61, 6.35]}}, "gap_in_hse06_ev": 5.34, "gap_in_r2scan_ev": 4.25, "levels": [{"charges": "+1/0", "above_valence_edge_in_hse06_ev": 4.54, "below_conduction_edge_in_hse06_ev": 0.81, "above_valence_edge_in_r2scan_ev": 3.74, "notes_on_hse06": ["Here a carrier lies mainly on the film's atoms beyond the defect's first neighbours at charge 0, in a trap that the film has anyway or that the defect made."]}, {"charges": "0/−1", "above_valence_edge_in_hse06_ev": 4.91, "below_conduction_edge_in_hse06_ev": 0.44, "above_valence_edge_in_r2scan_ev": 4.07, "notes_on_hse06": ["Here a carrier lies mainly on the film's atoms beyond the defect's first neighbours at charge 0 and −1, in a trap that the film has anyway or that the defect made."]}], "states_in_hse06": [{"charge": "+1", "unpaired_electrons": 0, "lowest_of_the_charges_tried_at_fermi_levels": "below 4.54 eV", "formation_energy_in_hse06_ev": -4.33, "formation_energy_in_r2scan_ev": -3.51, "correction_included_in_hse06_ev": 0.07, "bonds_of_the_added_F": "Hf at 2.19, La at 2.70, La at 2.70, La at 2.98 Å", "unpaired_electrons_tried_in_either_method": [0], "starts": {"HSE06": 1, "r²SCAN": 7}, "largest_force_ev_per_angstrom": 0.029, "relaxed_positions_of_atoms_that_moved_over_0.15_angstrom": {"La23": [5.93, 11.22, 4.17], "La36": [8.88, 8.92, 7.76]}}, {"charge": "0", "unpaired_electrons": 1, "carriers": "some trapped elsewhere in the film", "lowest_of_the_charges_tried_at_fermi_levels": "above 4.54 eV and below 4.91 eV", "formation_energy_in_hse06_ev": 0.21, "formation_energy_in_r2scan_ev": 0.23, "bonds_of_the_added_F": "Hf at 2.19, La at 2.67, La at 2.69, La at 3.03 Å", "atoms_with_most_spin": [{"atom": "Hf12", "spin": 0.27, "from_the_added_atom_angstrom": 4.6, "bonds": "O at 2.03, O at 2.10, O at 2.11, O at 2.15, O at 2.15, O at 2.17 Å"}, {"atom": "La27", "spin": 0.22, "from_the_added_atom_angstrom": 6.7, "bonds": "O at 2.28, O at 2.38, O at 2.44, O at 2.47, O at 2.56, O at 3.00 Å"}, {"atom": "La37", "spin": 0.16, "from_the_added_atom_angstrom": 4.7, "bonds": "O at 2.31, O at 2.36, O at 2.36, O at 2.48, O at 2.57, O at 2.60 Å"}], "other_minima": [{"uncorrected_energy_over_this_in_hse06_ev": 0.33, "unpaired_electrons": 1}], "unpaired_electrons_tried_in_either_method": [1], "starts": {"HSE06": 3, "r²SCAN": 13}, "largest_force_ev_per_angstrom": 0.039, "relaxed_positions_of_atoms_that_moved_over_0.15_angstrom": {"La22": [5.63, 1.34, 7.36], "La27": [5.13, 4.32, 9.65], "La36": [8.84, 8.92, 7.77], "O54": [6.76, 7.53, 7.69], "O64": [3.47, 5.23, 8.38], "O67": [6.94, 5.6, 10.51]}}, {"charge": "−1", "unpaired_electrons": 2, "carriers": "some trapped elsewhere in the film", "lowest_of_the_charges_tried_at_fermi_levels": "above 4.91 eV", "formation_energy_in_hse06_ev": 5.11, "formation_energy_in_r2scan_ev": 4.3, "correction_included_in_hse06_ev": 0.14, "bonds_of_the_added_F": "Hf at 2.18, La at 2.69, La at 2.72, La at 3.03 Å", "atoms_with_most_spin": [{"atom": "Hf12", "spin": 0.27, "from_the_added_atom_angstrom": 4.6, "bonds": "O at 2.03, O at 2.09, O at 2.10, O at 2.15, O at 2.16, O at 2.19 Å"}, {"atom": "Hf19", "spin": 0.25, "from_the_added_atom_angstrom": 8.4, "bonds": "O at 2.01, O at 2.07, O at 2.11, O at 2.17, O at 2.23, O at 2.29 Å"}, {"atom": "La27", "spin": 0.22, "from_the_added_atom_angstrom": 6.7, "bonds": "O at 2.28, O at 2.37, O at 2.44, O at 2.51, O at 2.56, O at 2.91 Å"}, {"atom": "La26", "spin": 0.19, "from_the_added_atom_angstrom": 6.9, "bonds": "O at 2.37, O at 2.42, O at 2.45, O at 2.53, O at 2.53, O at 2.62, O at 3.06 Å"}], "other_minima": [{"uncorrected_energy_over_this_in_hse06_ev": 0.05, "unpaired_electrons": 0}], "unpaired_electrons_tried_in_either_method": [0, 2], "starts": {"HSE06": 2, "r²SCAN": 16}, "largest_force_ev_per_angstrom": 0.021, "relaxed_positions_of_atoms_that_moved_over_0.15_angstrom": {"Hf19": [3.41, 5.15, 1.4], "La21": [11.87, 11.12, 10.98], "La22": [5.62, 1.33, 7.36], "La23": [5.92, 11.23, 4.15], "La27": [5.11, 4.33, 9.71], "La36": [8.88, 8.95, 7.8], "O52": [0.75, 7.38, -0.08], "O54": [6.8, 7.55, 7.7], "O64": [3.47, 5.23, 8.4], "O65": [3.24, 3.73, 5.76], "O67": [6.94, 5.61, 10.5], "O82": [4.93, 6.33, 5.75], "O85": [11.07, 9.51, 9.46], "O86": [3.18, 5.69, 3.39], "O97": [4.91, 6.77, 1.65], "O103": [6.27, 1.05, 9.56]}}]}